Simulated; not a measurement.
{"formula": "CsAmI3", "space_group": "Cmcm", "property": "band gap", "method": {"name": "HSE06, without phonons or spin–orbit coupling", "program": "our DFT code", "known_error": "We have no test on such magnets, and in our tests on four magnetic dioxides of actinides HSE06 missed the measured gap by 0.3 eV on average."}, "notes": ["The least direct gap is taken within one spin.", "With americium this gap may depend on the code: in our one test, of its diiodide, VASP's was 0.4 eV narrower than our DFT code's.", "Spin–orbit coupling, which is left out, splits the 5f bands of americium, and may change this gap markedly.", "HSE06 with spin–orbit coupling isn't set up here for magnets.", "Coordinates of k are in the reciprocal axes of the conventional cell.", "The remaining notes are on the crystal's structure and ground state.", "Nearly all the compounds of Am from which the hull is built are copies of like elements' compounds, so a missing competing phase is likelier than usual.", "In our tests against measurement, r²SCAN bound trivalent americium too weakly, by about 0.8 eV for each Am atom, and tetravalent by 0.4. So it can make americium divalent where it really isn't.", "r²SCAN puts the filled 5f levels of americium too high and the empty ones too low, so the real gap may be much wider than r²SCAN's, as it was by 1.5 to 2 eV in our tests of three dioxides.", "The ground state's two gaps alone don't show whether spin–orbit coupling has inverted the bands.", "r²SCAN+rVV10 can choose the wrong magnetic order, or give one to a crystal that really has none."], "caution": "The crystal's structure or ground state is in some doubt; see the notes after the results.", "values": {"band_gap_eV": 2.07, "gap_type": "indirect", "valence_top_at": "Γ", "conduction_bottom_at": "zone-boundary point k = (0, 1, 0)", "least_direct_gap_eV": 2.1, "least_direct_gap_at": "zone-boundary point k = (0, 1, 0)", "band_gap_with_spin_orbit_eV": null}, "structure": {"cell": {"a": 4.711, "b": 15.523, "c": 12.336}, "sites": [["Cs", "4c", 0, 0.2521, 0.25], ["Am", "4a", 0, 0, 0], ["I", "4c", 0, 0.9468, 0.25], ["I", "8f", 0, 0.3612, 0.5445]], "relaxed_in": "r²SCAN+rVV10", "starting_structure": "a guess, made by putting other elements into another crystal's structure, with its cell estimated from like compounds, by learned potentials and a fit to DFT's volumes"}, "ground_state": {"method": "r²SCAN+rVV10", "program": "our DFT code", "energy_above_hull_meV_per_atom": 6, "band_gap_eV": 0.83, "band_gap_with_spin_orbit_eV": 0.2, "magnetic_order": "ferromagnetic", "kind_of_order_is_decided_in_this_method": false}, "notes_on_the_results": {"notes": ["Both edges belong to the majority spin.", "The remaining notes are on the crystal's structure and ground state.", "The magnetic order is undecided, since the lowest states are too close to rank with confidence.", "The gap depends on the order: in r²SCAN+rVV10 and on the same k-points, another state, with opposed spins and no net moment, has a gap that is 0.15 eV wider."]}, "run_times": {"this_property": ["Our DFT code, HSE06 single point with band energies (10 atoms, 24 k-points, bands at 3 k-points, spin-polarised): 9.8 min on 16 vCPUs (Intel Xeon)."]}}